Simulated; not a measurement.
{"material": "amorphous SiO₂/largely crystalline HfO₂ with an oxide layer of 50% Al and 50% Zr", "family": "dipole layers between amorphous silica and largely crystalline hafnia", "design": {"dopant": "Al", "codopant": "Zr", "share": 50}, "added_cations_1e14_per_cm2": {"Al": 3.63, "Zr": 3.63}, "method": "Learned potentials made this structure. NEP89 quenched the two films, and PET-MAD relaxed them, and then, with every mass set to 25 u, melted the middle of the stack at 5000 K, held it at 3200 K for 4.5 ps, cooled it to 1400 K in 9 ps and then to 100 K, and relaxed it. r²SCAN at 500 eV (PAW, Γ point, dipole correction) then relaxed it for up to 12 steps, towards 0.12 eV/Å. Atoms tagged 0 stayed where the potentials put them, and those tagged 2 moved as one body. The undoped stacks' and crystalline oxides' values were calculated beforehand in the DFT code, with the same PAW files. A threshold shift is the vacuum step of a blank, which is the same stack with a layer of HfO₂, less this stack's.", "check_against_measurements": "This method missed its check: for six elements, differences between mean shifts were 0.32 V off, where 0.25 was allowed and predicting no change gives 0.44. That supports a large change's direction, and not its size. The other quantities are unchecked. Measured with Al alone, in other stacks: +40 mV for each 10¹⁴/cm² (Suarez-Segovia et al., IEEE Electron Device Letters), and +0.12 V for 0.56 nm of its oxide (Zheng et al., IEEE Transactions on Electron Devices, 2022). No measured shift was compared for Zr.", "limits": "There is no silicon channel, gate metal or fixed charge, and the layer was put at the interface by hand. The potentials have no explicit long-range electrostatics. PET-MAD's energies favour large dipoles more than r²SCAN's do, so it probably exaggerates differences between layers. The slab's free faces can set its gap. The melt's height is fixed by an assumed volume for each oxide, which the added thickness mostly repeats.", "note": "This is one small glass. Its step scatters from glass to glass by 0.6 to 1.2 V, depending on the layer, so only the mean of many is a prediction. A state's shares are as the DFT code divides it among the atoms, and another division would give other shares.", "zero_of_the_shifts": "The blank only adds HfO₂ to HfO₂, which should shift nothing, yet its vacuum step lies 0.26 ± 0.05 V from that of the stack with no layer, for an unknown cause. So the zero of these shifts is unsure by about that much, and those from the blank were mostly more negative than the measured ones.", "threshold_shift_of_all_cells_V": {"mean": 0.092, "standard_error": 0.076, "cells": 128, "mean_from_the_stack_with_no_layer": 0.357}, "r2SCAN": {"vacuum_step_hafnia_less_silica_eV": -0.932, "slab_gap_eV": 4.119, "highest_filled_state_shares": {"Si": 0.0, "O": 0.95, "Hf": 0.05, "Al": 0.0, "Zr": 0.0}, "lowest_empty_state_shares": {"Si": 0.01, "O": 0.31, "Hf": 0.01, "Al": 0.01, "Zr": 0.66}, "threshold_shift_V": -0.596, "largest_force_left_eV_per_angstrom": 0.079, "dopants": {"Al": {"effective_coordination_number": 4.23, "oxygen_bond_angstrom": 1.8, "share_of_its_oxygens_on_Si": 0.43, "share_of_its_oxygens_on_Hf": 0.57}, "Zr": {"effective_coordination_number": 4.49, "oxygen_bond_angstrom": 2.061, "share_of_its_oxygens_on_Si": 0.56, "share_of_its_oxygens_on_Hf": 0.5}}, "Si_O_Si_bridges": 40, "oxygens_on_one_Si": 18, "O_O_bonds": 0}, "structure_from_the_learned_potentials": {"cell_angstrom": [10.5, 10.5, 29.0], "elements": "Si O O O O O O O O O Si O Si O O Si Si Si O O O O Si O O O O O Si O O Si O O O Si Si O O O O O O O O Si O Si O O Si Si Si O Si Si Si Si O O Si O O Si O O O Si O O Si O O O Hf Hf Hf O O Hf Hf O O O O Hf O O O Hf O O Hf O O O Hf O O Hf Hf Hf O Hf O O O O Hf O Hf O O O Hf Hf O O O O Hf O Hf O Hf O O O O Hf O O O O O O O Hf O O O O Hf Hf O Al O Al Al O O O O O O O O Zr O O Zr O Zr Al Zr O", "tags": "1011111110001011000010010010010011111100010010001011111110001100110001112112111111112222111212121212212112212222211121222121221212221121112112221111111111111111111111", "positions_angstrom": [[6.896, 4.306, 11.607], [1.604, 3.578, 8.756], [9.162, 1.651, 9.585], [0.19, 3.106, 11.319], [7.665, 5.41, 12.475], [8.112, 9.743, 10.006], [7.018, 0.901, 11.663], [6.093, 4.739, 10.285], [5.533, 9.38, 10.631], [5.848, 6.997, 9.119], [1.526, 3.075, 7.223], [8.261, 9.441, 5.492], [9.355, 2.177, 11.06], [1.726, 1.472, 7.158], [10.37, 5.099, 10.128], [0.295, 5.662, 18.481], [8.939, 3.014, 6.138], [4.393, 4.19, 7.165], [9.164, 0.213, 7.615], [5.529, 4.785, 6.107], [3.9, 0.842, 10.758], [5.599, 0.946, 6.321], [9.341, 0.075, 5.998], [1.289, 4.319, 18.076], [7.541, 5.536, 7.676], [2.897, 3.779, 6.56], [0.587, 9.968, 10.499], [0.413, 10.182, 5.736], [8.28, 0.438, 8.936], [1.741, 5.234, 11.559], [4.138, 5.215, 8.398], [7.196, 8.347, 6.124], [1.802, 0.882, 12.338], [7.366, 8.786, 12.33], [0.281, 9.4, 13.175], [6.843, 0.096, 15.308], [0.501, 0.035, 12.004], [5.844, 3.35, 12.422], [1.435, 9.415, 7.976], [3.192, 10.084, 6.088], [8.231, 4.339, 5.435], [9.652, 0.953, 12.1], [5.116, 2.912, 7.861], [6.744, 0.899, 8.65], [8.522, 6.868, 9.75], [7.1, 5.345, 6.117], [7.702, 2.66, 7.162], [7.386, 6.855, 8.62], [2.963, 8.964, 10.064], [7.171, 6.848, 5.437], [1.34, 4.008, 10.388], [4.952, 5.778, 9.704], [3.031, 1.779, 11.761], [8.24, 3.35, 11.324], [4.233, 9.979, 9.919], [10.028, 6.683, 10.3], [6.965, 9.861, 11.192], [1.708, 10.411, 6.719], [7.702, 8.119, 7.654], [9.097, 1.572, 5.346], [2.948, 6.17, 12.187], [4.021, 6.241, 10.939], [4.488, 10.1, 8.316], [6.295, 1.896, 7.459], [0.373, 9.464, 16.138], [3.635, 2.261, 13.241], [5.653, 8.899, 6.142], [4.717, 10.113, 6.707], [10.487, 3.394, 6.649], [2.655, 3.071, 10.906], [1.442, 8.984, 9.523], [0.685, 7.561, 9.619], [4.735, 5.839, 23.653], [5.943, 0.742, 14.144], [7.916, 3.963, 19.591], [6.174, 9.342, 22.127], [0.654, 3.926, 15.962], [7.493, 1.328, 16.183], [3.562, 2.507, 19.782], [7.982, 0.667, 19.572], [5.562, 5.591, 17.692], [6.447, 2.411, 20.097], [8.801, 7.737, 17.714], [6.705, 3.616, 17.906], [2.294, 5.841, 23.602], [0.924, 2.341, 22.121], [9.986, 9.341, 23.653], [5.059, 0.592, 21.835], [6.192, 7.525, 18.045], [7.386, 3.406, 15.78], [9.444, 0.387, 17.886], [10.308, 7.591, 21.839], [5.035, 2.296, 18.51], [5.06, 7.59, 21.84], [4.079, 1.26, 17.007], [10.31, 4.092, 21.837], [10.332, 9.027, 18.236], [2.294, 2.341, 23.595], [0.942, 7.215, 18.169], [8.84, 4.089, 23.23], [6.177, 2.341, 22.132], [2.855, 4.343, 19.453], [9.986, 5.84, 23.653], [7.614, 7.611, 19.503], [2.639, 3.953, 15.408], [5.059, 4.09, 21.839], [2.335, 0.588, 21.64], [9.418, 2.928, 16.333], [0.925, 5.842, 22.127], [2.294, 9.344, 23.6], [3.587, 4.088, 23.227], [7.544, 2.344, 23.609], [7.587, 4.086, 21.646], [6.326, 0.609, 18.402], [2.462, 7.662, 19.521], [1.717, 8.59, 14.647], [7.587, 0.596, 21.646], [1.244, 5.771, 20.014], [7.586, 7.59, 21.645], [4.734, 9.34, 23.651], [3.588, 0.589, 23.225], [9.034, 2.346, 19.684], [6.174, 5.84, 22.129], [10.483, 4.562, 14.154], [3.588, 7.589, 23.229], [7.544, 9.344, 23.6], [6.321, 9.148, 19.964], [2.337, 4.092, 21.641], [1.054, 9.165, 19.879], [8.839, 7.59, 23.229], [9.988, 2.339, 23.65], [10.308, 0.59, 21.835], [7.382, 5.428, 16.389], [3.83, 6.123, 19.277], [4.735, 2.338, 23.654], [2.922, 10.101, 14.864], [10.175, 5.548, 16.844], [5.367, 9.357, 18.007], [7.544, 5.842, 23.602], [8.882, 9.282, 19.715], [6.669, 5.741, 19.88], [2.337, 7.59, 21.645], [0.924, 9.341, 22.125], [8.84, 0.59, 23.23], [6.047, 9.495, 16.127], [8.756, 6.518, 16.405], [5.47, 3.433, 15.103], [3.251, 5.64, 15.254], [6.766, 1.862, 13.091], [8.986, 7.151, 14.79], [3.759, 5.319, 13.429], [7.985, 2.815, 13.937], [2.055, 6.88, 15.46], [4.612, 6.145, 16.147], [1.106, 1.791, 15.714], [3.532, 8.925, 18.471], [8.355, 10.051, 14.74], [3.111, 1.499, 15.354], [9.878, 6.913, 11.943], [4.205, 4.062, 17.925], [9.662, 4.87, 12.476], [9.313, 5.464, 19.224], [9.673, 0.864, 16.02], [4.571, 3.729, 13.654], [8.919, 8.454, 13.438], [2.43, 7.523, 12.869]]}, "structure_after_r2SCAN": {"cell_angstrom": [10.5, 10.5, 29.0], "elements": "Si O O O O O O O O O Si O Si O O Si Si Si O O O O Si O O O O O Si O O Si O O O Si Si O O O O O O O O Si O Si O O Si Si Si O Si Si Si Si O O Si O O Si O O O Si O O Si O O O Hf Hf Hf O O Hf Hf O O O O Hf O O O Hf O O Hf O O O Hf O O Hf Hf Hf O Hf O O O O Hf O Hf O O O Hf Hf O O O O Hf O Hf O Hf O O O O Hf O O O O O O O Hf O O O O Hf Hf O Al O Al Al O O O O O O O O Zr O O Zr O Zr Al Zr O", "tags": "1011111110001011000010010010010011111100010010001011111110001100110001112112111111112222111212121212212112212222211121222121221212221121112112221111111111111111111111", "positions_angstrom": [[6.884, 4.197, 11.615], [1.604, 3.578, 8.756], [9.173, 1.603, 9.612], [0.163, 2.961, 11.342], [7.684, 5.305, 12.477], [8.089, 9.71, 9.966], [6.905, 0.789, 11.668], [6.156, 4.694, 10.255], [5.532, 9.227, 10.609], [5.848, 6.997, 9.119], [1.526, 3.075, 7.223], [8.261, 9.441, 5.492], [9.311, 2.051, 11.125], [1.726, 1.472, 7.158], [10.334, 4.916, 10.103], [0.574, 4.944, 18.164], [8.939, 3.014, 6.138], [4.393, 4.19, 7.165], [9.164, 0.213, 7.615], [5.529, 4.785, 6.107], [3.809, 0.618, 10.656], [5.599, 0.946, 6.321], [9.341, 0.075, 5.998], [1.569, 3.607, 17.723], [7.541, 5.536, 7.676], [2.897, 3.779, 6.56], [0.582, 9.711, 10.471], [0.413, 10.182, 5.736], [8.28, 0.438, 8.936], [1.786, 5.048, 11.452], [4.138, 5.215, 8.398], [7.196, 8.347, 6.124], [1.766, 0.642, 12.319], [7.432, 8.62, 12.215], [0.261, 9.136, 13.098], [7.026, -0.463, 15.13], [0.458, -0.196, 11.96], [5.807, 3.268, 12.394], [1.435, 9.415, 7.976], [3.192, 10.084, 6.088], [8.231, 4.339, 5.435], [9.638, 0.748, 12.057], [5.116, 2.912, 7.861], [6.744, 0.899, 8.65], [8.552, 6.807, 9.715], [7.1, 5.345, 6.117], [7.702, 2.66, 7.162], [7.386, 6.855, 8.62], [2.991, 8.715, 9.95], [7.171, 6.848, 5.437], [1.309, 3.828, 10.382], [5.016, 5.721, 9.673], [2.985, 1.518, 11.687], [8.241, 3.282, 11.294], [4.228, 9.776, 9.872], [10.068, 6.507, 10.169], [6.953, 9.763, 11.166], [1.708, 10.411, 6.719], [7.702, 8.119, 7.654], [9.097, 1.572, 5.346], [3.013, 5.93, 12.068], [4.066, 6.156, 10.873], [4.488, 10.1, 8.316], [6.295, 1.896, 7.459], [0.605, 8.931, 15.952], [3.791, 1.856, 13.081], [5.653, 8.899, 6.142], [4.717, 10.113, 6.707], [10.487, 3.394, 6.649], [2.577, 2.827, 10.891], [1.458, 8.798, 9.452], [0.721, 7.354, 9.433], [5.072, 5.049, 23.348], [6.012, 0.202, 14.071], [8.224, 3.229, 19.307], [6.511, 8.552, 21.822], [0.972, 3.267, 15.62], [7.71, 0.757, 15.997], [3.855, 1.751, 19.48], [8.279, -0.066, 19.286], [5.778, 4.887, 17.499], [6.78, 1.65, 19.789], [9.106, 7.056, 17.39], [6.949, 2.968, 17.657], [2.63, 5.051, 23.297], [1.26, 1.551, 21.817], [10.322, 8.551, 23.348], [5.396, -0.198, 21.531], [6.501, 6.792, 17.776], [7.667, 2.819, 15.584], [9.677, -0.293, 17.647], [10.645, 6.801, 21.534], [5.342, 1.558, 18.234], [5.397, 6.8, 21.535], [4.398, 0.468, 16.793], [10.646, 3.302, 21.532], [10.614, 8.343, 17.977], [2.63, 1.551, 23.29], [1.205, 6.502, 17.902], [9.176, 3.3, 22.926], [6.513, 1.551, 21.827], [3.126, 3.567, 19.127], [10.322, 5.05, 23.348], [7.944, 6.854, 19.2], [2.984, 3.589, 15.019], [5.396, 3.3, 21.534], [2.672, -0.201, 21.335], [9.694, 2.298, 16.009], [1.261, 5.052, 21.822], [2.63, 8.555, 23.295], [3.924, 3.298, 22.923], [7.881, 1.554, 23.304], [7.924, 3.296, 21.341], [6.615, -0.148, 18.146], [2.738, 6.908, 19.231], [1.835, 8.189, 14.41], [7.924, -0.194, 21.342], [1.543, 4.992, 19.694], [7.923, 6.801, 21.34], [5.071, 8.55, 23.346], [3.924, -0.201, 22.92], [9.346, 1.628, 19.38], [6.51, 5.05, 21.824], [10.683, 4.035, 13.947], [3.925, 6.799, 22.924], [7.881, 8.554, 23.295], [6.65, 8.389, 19.677], [2.674, 3.302, 21.336], [1.384, 8.427, 19.59], [9.175, 6.8, 22.924], [10.324, 1.549, 23.346], [10.645, -0.2, 21.53], [7.664, 4.803, 16.109], [4.13, 5.344, 18.979], [5.071, 1.548, 23.349], [3.224, 9.516, 14.568], [10.46, 4.873, 16.537], [5.667, 8.61, 17.752], [7.881, 5.052, 23.297], [9.194, 8.535, 19.445], [6.96, 4.993, 19.593], [2.673, 6.8, 21.34], [1.261, 8.551, 21.82], [9.176, -0.2, 22.925], [6.328, 8.816, 15.878], [9.06, 5.863, 16.066], [5.647, 2.649, 14.818], [3.419, 5.356, 15.079], [6.528, 1.676, 13.16], [9.302, 6.498, 14.431], [3.845, 5.109, 13.273], [8.051, 2.429, 13.713], [2.243, 6.552, 15.315], [4.864, 5.529, 15.942], [1.493, 1.222, 15.464], [3.842, 8.14, 18.205], [8.548, 9.511, 14.6], [3.548, 0.828, 15.102], [9.994, 6.76, 11.803], [4.454, 3.295, 17.595], [9.687, 4.734, 12.463], [9.596, 4.753, 18.921], [9.928, 0.251, 15.808], [4.463, 3.418, 13.702], [8.963, 7.997, 13.222], [2.427, 7.278, 12.68]]}, "run_times": ["melt and quench of 2 cells with the learned potential PET-MAD, 64 runs (166 atoms): 2,160 to 4,729 s each on 4 vCPUs (Intel Xeon).", "r²SCAN relaxation, 128 runs (166 atoms): 83 to 837 s each on 16 vCPUs (AMD EPYC, Intel Xeon).", "HSE06 single point, 4 runs (166 atoms): 379 to 714 s each on 16 vCPUs (AMD EPYC, Intel Xeon)."]}